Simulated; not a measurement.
{"formula": "LaAu", "space_group": "Pnma", "property": "relaxed structure and ground state", "method": {"name": "B3LYP", "program": "dft", "in_general": "The crystal is relaxed with density functional theory in a plane-wave PAW code, using B3LYP, a hybrid functional that was fitted to molecules, with a fifth of exact exchange, with spin. DFT starts from a learned potential's guess (PET-MAD or PET-OMat) where that lies near the starting structure, and from the starting structure too where the guess goes far. A few collinear magnetic orders are tried wherever a moment survives, and the relaxation keeps the starting symmetry unless such an order lowers it. All this is at 0 K, for perfectly ordered crystals, without zero-point energy, spin–orbit coupling, a Hubbard U or long-range dispersion forces. Here r²SCAN relaxes each crystal first and searches its magnetic orders. B3LYP then relaxes it again on a coarser k-mesh, and its energy is corrected to the usual mesh by the change that r²SCAN shows between the two. In HSE06, where we tested it, that leaves an error of about 2 meV per atom in an insulator, and up to 20 in a metal. Where both functionals give a crystal no moments and a gap of over 0.15 eV, and r²SCAN shows that the coarser mesh displaces its structure, that is corrected in the same way."}, "notes": ["B3LYP began from r²SCAN's result, and ran on a coarser k-mesh. Its energy is corrected to the usual mesh by the change that r²SCAN shows between the two, which in a metal leaves it uncertain by 5 to 20 meV per atom."], "values": {"volume_Å3_per_atom": 29.2, "density_g_per_cm3": 9.55, "formation_energy_eV_per_atom": -0.982, "band_gap_eV": 0.0, "magnetic_order": "none"}, "structure": {"cell": {"a": 7.811, "b": 5.049, "c": 5.924}, "sites": [["La", "4c", 0.1894, 0.25, 0.1406], ["Au", "4c", 0.0395, 0.25, 0.6506]], "relaxed_in": "B3LYP", "starting_structure": "a calculated one from the Materials Project", "before_relaxation": {"space_group": "Pnma", "cell": {"a": 7.651, "b": 4.894, "c": 5.885}, "sites": [["La", "4c", 0.1878, 0.25, 0.147], ["Au", "4c", 0.0399, 0.25, 0.6513]]}}, "notes_on_the_results": {"notes": ["Relaxed LaAu: space group Pnma, 8 atoms in the primitive cell, 29.20 Å³ per atom, 9.55 g/cm³", "Neighbours: La has 7 Au at 3.13 to 3.33 Å and 8 La (4 at 4.01, 2 at 4.12 and 2 at 4.23 Å). Au has 7 La at 3.13 to 3.33 Å and 2 Au at 3.15 Å.", "Formation energy: −0.982 eV per atom, from double hcp La (space group P6_3/mmc) and fcc Au (space group Fm-3m).", "Magnetism: no moments. No lower state with moments came from a search in r²SCAN.", "r²SCAN had relaxed the crystal to 27.61 Å³ per atom.", "Band gap (B3LYP): none, so it is a metal."]}, "run_times": {"this_calculation": ["r²SCAN single point, 12 runs (8 atoms): from 10 s (144 k-points, light settings) to 41 s (144 k-points, spin-polarised, light settings) on 4 vCPUs, summing to 4.3 min.", "r²SCAN single point, 2 runs (16 atoms, 105 k-points, spin-polarised, light settings): 18 to 22 s each on 16 vCPUs (AMD EPYC).", "r²SCAN relaxation (8 atoms, 180 k-points, 7 steps): 17 s on 16 vCPUs (AMD EPYC).", "B3LYP relaxation (8 atoms, 64 k-points, 8 steps): 19 min on 16 vCPUs (Intel Xeon).", "Together these used 5.6 vCPU-hours."]}}